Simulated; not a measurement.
{"property": "hyperfine couplings of a paramagnetic defect, as ESR and ENDOR would see them", "host": "monoclinic HfO₂", "formula": "HfO2", "defect": "an interstitial H next to an interstitial N", "symbol": "H_i–N_i", "charge": 1, "spin_S": "1/2", "method": "Every coupling is calculated by DFT, and not measured, in the plane-wave PAW program VASP 6.6.1 (a patched build), with the tensors as in Szász, Hornos, Marsman and Gali (Phys. Rev. B 88, 075202). Each is under its method's name: the screened hybrid HSE06; DD-PBE0, an unscreened hybrid with a share of 1/ε∞ = 0.22 of exact exchange (with ε∞ from r²SCAN in our DFT code); the meta-GGA r²SCAN; or the GGA PBEsol. With less exact exchange a trapped carrier tends to spread further. The cell has 144 sites, on r²SCAN's lattice from our DFT code, with the Γ point alone, a cutoff of 400 eV and the PAW files H, Hf_sv, N and O. The starting structure and the spin came from an earlier search over sites, shapes and spins, in r²SCAN and HSE06 in our DFT code. HSE06 relaxed it at that spin, aiming at forces under 0.05 eV/Å. Each method was then made self-consistent at that one structure and spin, from HSE06's orbitals. The contact term includes VASP's perturbative term for the core's polarisation at N and O, which VASP finds with a GGA's potential in every method. It leaves out the frozen core's polarisation at Hf. No quadrupole coupling is given for Hf, as the field gradient there depends too much on the PAW file or on spin–orbit coupling. The calculation is scalar-relativistic, with no spin–orbit coupling, and so has no g shift and no orbital term. It has no vibrations either. Nuclear spins, moments and abundances are from EasySpin's table, after Stone (IAEA INDC(NDS)-0658 and 0650).", "lab_check": "For nuclei other than transition-metal guests' own, the method passed its check against 73 measured couplings of 45 centres: HSE06's median error in a coupling's size was 7%, with 65 within 30%. DD-PBE0's was 7%, r²SCAN's 10% and PBEsol's 19%. HSE06's median error in 16 measured quadrupole couplings' sizes was 8%, and 58 of 71 centres had the point group of their source's model. Signs weren't checked, and many of the measured values were read from abstracts or from others' tables. Another 8 measured centres have no finished calculation.", "known_error": "In tests in HSE06 on a few centres, the largest coupling of the atom with the most spin changed by up to 7% in a cell twice as large (5 centres, in SiC, AlN, Si₃N₄ and HfO₂), by up to 3% with a higher cutoff and finer grids (9 centres), and by under 1% when relaxed further (10). In the first two of those tests, weaker couplings changed by up to 11% and 6%. All of those were at the Γ point. For five more centres in smaller cells of InGaZnO₄, In₂O₃ and ZnO, three of them at a mean-value point, the higher cutoff and finer grids changed none by over 4%. In narrower gaps the spin reaches further, and the errors are larger: for Se⁺ in Si, in PBEsol, 512 sites on a mesh changed the nearest Si's coupling by about 20%, and a weaker one by over a factor of two. Each PAW file was tested on a few small radicals or free ions, against all-electron X2C in PySCF in the same functional, with the coupling's operator by our own code. Each isotope below has VASP's error in a for the worst test with s-like spin, and for the worst with pure p or d spin, whose a comes from polarisation alone, where there was such a test. Those errors are percentages of the all-electron HSE06 value, and a positive one lies on the side away from zero. With p or d spin, much of r²SCAN's and PBEsol's difference from HSE06 in a is this error in the core's treatment, so b and the atoms' spins compare the functionals more fairly. The field gradients weren't tested in that way. Quadrupole couplings of B, Zn, Ga, Ge and In may be somewhat off. Searching 61 defects again, with three times the random moves, found a lower state at 7 of their 183 stable charges (4%).", "definitions": "Couplings are for H = S·A·I, with the state's whole spin S, and include the sign of the isotope's magnetic moment. The isotropic part a is the contact term. The axial part b is half of the dipolar principal value of largest size, so an axial tensor has a + 2b along its axis and a − b across it. At g = 2, 28.0 MHz splits a line by 1 mT. Vzz is the electric field gradient's principal value of largest size, and η is |Vxx − Vyy|/|Vzz|. In the methods other than HSE06, b and Vzz are from the principal values whose axes lie nearest to HSE06's. An atom's spin is the net spin, in electrons, of all the space that is nearer to it than to any other atom, so a vacancy's is shared among its neighbours. The parts by angular momentum are those within its PAW sphere, which misses much of a diffuse orbital and can take in some of a neighbour's. Places are in Å from the defect's middle. They and the axes are in the Cartesian frame of the primitive cell below. A small v is a vacancy.", "notes": ["In the search this charge was never the lowest, at any Fermi level in the gap, so it would be seen only out of equilibrium, as after light or irradiation."], "structure_in_HSE06": {"in_words": "One N lies between the sites, with 1 H at 1.05 Å, 1 O at 1.35 Å and 4 Hf at 2.18 to 2.83 Å. One H lies between the sites, with 1 N at 1.05 Å and 1 O at 1.57 Å. Those two atoms are 1.05 Å apart.", "atoms_as_element_x_y_z_spin": ["N 0.21 -0.44 0.20 0.63", "H -0.21 0.44 -0.20 0.04", "O -0.67 -0.95 1.08 0.17", "O -1.10 1.70 0.09 0.00", "Hf 0.81 -2.54 0.23 -0.01", "O 1.78 1.21 -0.87 0.00", "O -0.60 0.78 -2.50 0.00", "O 0.04 -1.91 -1.69 0.09", "Hf -2.46 0.25 0.82 0.00", "O 1.73 -1.39 1.98 0.01", "O 2.40 -1.37 -0.71 0.00", "O 1.29 1.30 1.77 0.04", "Hf 0.69 2.81 0.35 0.00", "Hf 1.16 -0.30 -2.31 0.00", "Hf 2.86 0.14 0.76 0.00", "Hf 0.26 -0.21 3.05 0.00", "Hf -1.78 2.33 -1.83 0.00"]}, "spin_on_all_atoms_by_element": {"HSE06": {"H": 0.04, "Hf": 0.0, "N": 0.63, "O": 0.33}, "DD-PBE0": {"H": 0.04, "Hf": 0.0, "N": 0.62, "O": 0.34}, "r²SCAN": {"H": 0.03, "Hf": 0.0, "N": 0.61, "O": 0.35}, "PBEsol": {"H": 0.04, "Hf": 0.01, "N": 0.55, "O": 0.4}}, "isotopes": {"¹⁴N": {"I": "1", "γ/2π_MHz/T": 3.078, "Q_barn": 0.02044, "natural_abundance_percent": 99.632, "tests_on_radicals": {"with s-like spin": {"all_electron_a_in_HSE06_MHz": 127, "VASP's_error_percent": {"HSE06": 2, "r²SCAN": 13, "PBEsol": 5}}, "with pure p spin": {"all_electron_a_in_HSE06_MHz": 26.2, "VASP's_error_percent": {"HSE06": 6, "r²SCAN": 67, "PBEsol": 22}}, "VASP's_error_in_b_in_HSE06_percent": 3}}, "¹H": {"I": "1/2", "γ/2π_MHz/T": 42.577, "natural_abundance_percent": 99.9885, "tests_on_radicals": {"with s-like spin": {"all_electron_a_in_HSE06_MHz": 1440, "VASP's_error_percent": {"HSE06": 0, "r²SCAN": 1, "PBEsol": 0}}}}, "¹⁷O": {"I": "5/2", "γ/2π_MHz/T": -5.774, "Q_barn": -0.0256, "natural_abundance_percent": 0.038, "tests_on_radicals": {"with s-like spin": {"all_electron_a_in_HSE06_MHz": -275, "VASP's_error_percent": {"HSE06": 3, "r²SCAN": 15, "PBEsol": 6}}, "with pure p spin": {"all_electron_a_in_HSE06_MHz": -58.8, "VASP's_error_percent": {"HSE06": 5, "r²SCAN": 69, "PBEsol": 19}}, "VASP's_error_in_b_in_HSE06_percent": 2}}, "¹⁷⁷Hf": {"I": "7/2", "γ/2π_MHz/T": 1.728, "Q_barn": 3.37, "natural_abundance_percent": 18.6, "tests_on_radicals": {"with pure d spin": "none", "with s-like spin": {"all_electron_a_in_HSE06_MHz": 511, "VASP's_error_percent": {"HSE06": 10, "r²SCAN": 10, "PBEsol": 12}}, "VASP's_error_in_b_in_HSE06_percent": -7}}}, "about_the_shells": "No symmetry was imposed on the runs. The approximate point group has those of the crystal's operations that keep the nearby atoms within 0.07 Å (0.2 Å in a flexible network, if its bonds match), and the main spins and their couplings within 15%, in HSE06 or on a mesh if one was run. Spins and tensors are averaged over it, since the supercell and its k-point often have less symmetry than the defect. Where they split like nuclei by more than that, the group found is too low. A shell is the nuclei of one element that lie about as far from the defect's middle and whose principal values match within about 5% of the largest, by symmetry or by chance. Its values are their mean, and its place, neighbours and axis are those of one of them. Only the defect's own atoms, those with the most spin and the most strongly coupled are given, and none that lies nearly as close to the defect's image in the next cell. The values are for one frozen structure, whose spin can be gathered on fewer atoms than ESR finds. A real centre that hops or tunnels between like distortions shows their average, and one on another of the host's sites may differ.", "approximate_point_group": "C1", "shells": [{"nucleus": "¹⁴N", "count": 1, "role": "the defect's own and the one with the most spin in HSE06", "place_Å": "0.21 -0.44 0.20", "neighbours": "1 H at 1.05 Å, 1 O at 1.35 Å and 4 Hf at 2.18 to 2.83 Å", "spin_on_each_atom": {"HSE06": 0.629, "DD-PBE0": 0.622, "r²SCAN": 0.613, "PBEsol": 0.546}, "spin_in_its_sphere_in_HSE06": {"s": 0.02, "p": 0.48}, "isotropic_a_MHz": {"HSE06": 31.6, "DD-PBE0": 29.7, "r²SCAN": 49.8, "PBEsol": 18.9}, "core's_part_of_a_in_HSE06_MHz": -38.4, "axial_b_MHz": {"HSE06": 38.5, "DD-PBE0": 38.2, "r²SCAN": 38.4, "PBEsol": 33.1}, "principal_values_in_HSE06_MHz": [109, -7.48, -6.37], "axis_of_b_in_HSE06": "0.43 0.55 0.72", "quadrupole_coupling_eQVzz/h_MHz": {"HSE06": -4.81, "DD-PBE0": -4.78, "r²SCAN": -4.7, "PBEsol": -4.32}, "η_in_HSE06": 0.98}, {"nucleus": "¹H", "count": 1, "role": "the defect's own", "place_Å": "-0.21 0.44 -0.20", "from_the_nearest_atom_with_the_most_spin_Å": 1.05, "neighbours": "1 N at 1.05 Å and 1 Hf at 2.48 Å", "spin_on_each_atom": {"HSE06": 0.037, "DD-PBE0": 0.037, "r²SCAN": 0.034, "PBEsol": 0.036}, "spin_in_its_sphere_in_HSE06": {"s": -0.011, "p": 0.006}, "isotropic_a_MHz": {"HSE06": -45.4, "DD-PBE0": -43.9, "r²SCAN": -45.0, "PBEsol": -32.8}, "axial_b_MHz": {"HSE06": 24.3, "DD-PBE0": 24.0, "r²SCAN": 23.9, "PBEsol": 21.3}, "principal_values_in_HSE06_MHz": [-85.5, -53.9, 3.12], "axis_of_b_in_HSE06": "-0.41 0.81 -0.42"}, {"nucleus": "¹⁷O", "count": 1, "place_Å": "-0.67 -0.95 1.08", "from_the_nearest_atom_with_the_most_spin_Å": 1.35, "neighbours": "1 N at 1.35 Å and 3 Hf at 2.17 to 2.33 Å", "spin_on_each_atom": {"HSE06": 0.171, "DD-PBE0": 0.172, "r²SCAN": 0.169, "PBEsol": 0.175}, "spin_in_its_sphere_in_HSE06": {"s": 0.003, "p": 0.137}, "isotropic_a_MHz": {"HSE06": -20.5, "DD-PBE0": -19.1, "r²SCAN": -30.3, "PBEsol": -10.1}, "core's_part_of_a_in_HSE06_MHz": 25.5, "axial_b_MHz": {"HSE06": -33.1, "DD-PBE0": -33.0, "r²SCAN": -31.7, "PBEsol": -31.4}, "principal_values_in_HSE06_MHz": [-86.7, 14.5, 10.7], "axis_of_b_in_HSE06": "0.41 0.59 0.70", "quadrupole_coupling_eQVzz/h_MHz": {"HSE06": -11.1, "DD-PBE0": -11.0, "r²SCAN": -11.1, "PBEsol": -10.2}, "η_in_HSE06": 0.33}, {"nucleus": "¹⁷O", "count": 1, "place_Å": "0.04 -1.91 -1.69", "from_the_nearest_atom_with_the_most_spin_Å": 2.4, "neighbours": "3 Hf at 2.05 to 2.16 Å", "spin_on_each_atom": {"HSE06": 0.093, "DD-PBE0": 0.095, "r²SCAN": 0.102, "PBEsol": 0.117}, "spin_in_its_sphere_in_HSE06": {"s": 0.003, "p": 0.082}, "isotropic_a_MHz": {"HSE06": -22.3, "DD-PBE0": -21.5, "r²SCAN": -26.6, "PBEsol": -16.4}, "core's_part_of_a_in_HSE06_MHz": 13.8, "axial_b_MHz": {"HSE06": -16.4, "DD-PBE0": -16.6, "r²SCAN": -17.7, "PBEsol": -19.0}, "principal_values_in_HSE06_MHz": [-55.1, -6.05, -5.81], "axis_of_b_in_HSE06": "-0.11 0.66 0.74", "quadrupole_coupling_eQVzz/h_MHz": {"HSE06": 0.63, "DD-PBE0": 0.6, "r²SCAN": 0.56, "PBEsol": 0.65}, "η_in_HSE06": 0.68}, {"nucleus": "¹⁷O", "count": 1, "place_Å": "1.29 1.30 1.77", "from_the_nearest_atom_with_the_most_spin_Å": 2.58, "neighbours": "4 Hf at 2.15 to 2.27 Å", "spin_on_each_atom": {"HSE06": 0.037, "DD-PBE0": 0.037, "r²SCAN": 0.04, "PBEsol": 0.045}, "spin_in_its_sphere_in_HSE06": {"s": 0.002, "p": 0.031}, "isotropic_a_MHz": {"HSE06": -16.4, "DD-PBE0": -16.1, "r²SCAN": -18.3, "PBEsol": -14.4}, "core's_part_of_a_in_HSE06_MHz": 5.07, "axial_b_MHz": {"HSE06": -6.46, "DD-PBE0": -6.53, "r²SCAN": -7.0, "PBEsol": -7.23}, "principal_values_in_HSE06_MHz": [-29.4, -10.0, -9.93], "axis_of_b_in_HSE06": "0.47 0.71 0.52", "quadrupole_coupling_eQVzz/h_MHz": {"HSE06": -0.73, "DD-PBE0": -0.73, "r²SCAN": -0.72, "PBEsol": -0.69}, "η_in_HSE06": 0.21}, {"nucleus": "¹⁷⁷Hf", "count": 1, "place_Å": "0.26 -0.21 3.05", "from_the_nearest_atom_with_the_most_spin_Å": 2.86, "neighbours": "7 O at 2.03 to 2.30 Å and 1 N at 2.86 Å", "spin_on_each_atom": {"HSE06": 0.004, "DD-PBE0": 0.004, "r²SCAN": 0.005, "PBEsol": 0.007}, "spin_in_its_sphere_in_HSE06": {"p": 0.001, "d": 0.003}, "isotropic_a_MHz": {"HSE06": 14.1, "DD-PBE0": 14.7, "r²SCAN": 15.8, "PBEsol": 19.0}, "axial_b_MHz": {"HSE06": 1.46, "DD-PBE0": 1.51, "r²SCAN": 1.43, "PBEsol": 1.84}, "principal_values_in_HSE06_MHz": [17.1, 12.9, 12.4], "axis_of_b_in_HSE06": "0.37 0.36 0.86"}, {"nucleus": "¹⁷⁷Hf", "count": 1, "place_Å": "0.81 -2.54 0.23", "from_the_nearest_atom_with_the_most_spin_Å": 2.18, "neighbours": "7 O at 2.05 to 2.33 Å and 1 N at 2.18 Å", "spin_on_each_atom": {"HSE06": -0.006, "DD-PBE0": -0.006, "r²SCAN": -0.006, "PBEsol": -0.004}, "spin_in_its_sphere_in_HSE06": {"d": -0.006}, "isotropic_a_MHz": {"HSE06": -12.4, "DD-PBE0": -12.1, "r²SCAN": -12.9, "PBEsol": -10.4}, "axial_b_MHz": {"HSE06": 0.39, "DD-PBE0": 0.39, "r²SCAN": 0.37, "PBEsol": 0.38}, "principal_values_in_HSE06_MHz": [-12.9, -12.7, -11.7], "axis_of_b_in_HSE06": "0.39 0.91 -0.14"}, {"nucleus": "¹⁷⁷Hf", "count": 1, "place_Å": "1.16 -0.30 -2.31", "from_the_nearest_atom_with_the_most_spin_Å": 2.69, "neighbours": "7 O at 2.07 to 2.29 Å and 1 N at 2.69 Å", "spin_on_each_atom": {"HSE06": -0.002, "DD-PBE0": -0.002, "r²SCAN": -0.001, "PBEsol": 0.0}, "spin_in_its_sphere_in_HSE06": {"d": -0.002}, "isotropic_a_MHz": {"HSE06": -6.17, "DD-PBE0": -6.09, "r²SCAN": -6.15, "PBEsol": -5.11}, "axial_b_MHz": {"HSE06": 0.28, "DD-PBE0": 0.28, "r²SCAN": 0.29, "PBEsol": 0.31}, "principal_values_in_HSE06_MHz": [-6.68, -6.24, -5.61], "axis_of_b_in_HSE06": "0.20 0.37 0.90"}], "agreement_between_methods": {"about": "Each is against HSE06. The overlap is 1 − Σ|s − s′|/Σ(|s| + |s′|) over all atoms, and is 1 where their spins are the same. The counts and the mean are over the shells above that have a principal value of 5 MHz or more in HSE06, and the mean is of the changes' sizes, in the principal value whose axis lies nearest to that of HSE06's largest. DD-PBE0 has nearly HSE06's share of exact exchange in this host, so their agreement is little test.", "DD-PBE0": {"overlap_of_the_atoms'_spins": 0.99, "shells_with_the_same_sign_of_a": "8 of 8", "same_strongest_shell": true, "mean_change_in_the_largest_principal_value_percent": 2}, "r²SCAN": {"overlap_of_the_atoms'_spins": 0.98, "shells_with_the_same_sign_of_a": "8 of 8", "same_strongest_shell": true, "mean_change_in_the_largest_principal_value_percent": 8}, "PBEsol": {"overlap_of_the_atoms'_spins": 0.92, "shells_with_the_same_sign_of_a": "8 of 8", "same_strongest_shell": true, "mean_change_in_the_largest_principal_value_percent": 16}}, "host_crystal": {"space_group": "P2_1/c", "primitive_cell_Å": ["5.1136 0.0000 -0.0068", "0.0000 5.1816 0.0000", "-0.8647 0.0000 5.2237"], "supercell_matrix": [[-1, 2, -1], [1, 2, 1], [2, -1, -1]], "nearest_image_Å": 12.4}, "run_times": ["a rough start in PBEsol or PBEsol+U, an HSE06 relaxation, and the couplings in HSE06 and then in the three other methods, in VASP (146 atoms): 10,301 s on 16 vCPUs (AMD EPYC)."]}